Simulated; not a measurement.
{"formula": "Sc3Hf", "space_group": "Imm2", "property": "electric field gradients and quadrupole couplings", "method": {"name": "r²SCAN", "program": "dft", "known_error": "In our tests on 74 crystals, none a known magnet or with a U, 83 quadrupole couplings lay typically 10% from the measured ones, but small ones can be far off, and in four salts with nearly degenerate d orbitals Fe's Mössbauer splittings were mostly 1.6 to 3 times too large."}, "notes": ["The gradients are for atoms at rest. Vzz is the tensor's principal value of largest size. A coupling is the size of eQVzz/h, for the isotope's tabulated quadrupole moment Q (Stone, IAEA, INDC(NDS)-0833, 2021). A site's number counts its element's sites in the structure's order.", "Spin–orbit coupling is left out, which can move the gradients at and beside Hf. In our tests it moved some heavy elements' by next to nothing, and Bi's in Bi₂Se₃ by over half.", "The gradients are those of the magnetic state, whose order, uneven filling of the orbitals or slight distortion can give a site a gradient or an asymmetry that the structure's symmetry forbids. Where it makes a site's atoms differ, the largest is given. An NQR line leaves out the hyperfine field of that order, which would split it."], "caution": "Some of these results are doubtful; see the notes after them.", "structure": {"cell": {"a": 3.26, "b": 10.323, "c": 5.694}, "sites": [["Sc", "2a", 0, 0, 0], ["Sc", "4d", 0, 0.2454, 0.3288], ["Hf", "2b", 0, 0.5, 0.9959]], "relaxed_in": "r²SCAN", "starting_structure": "a calculated one from the Alexandria database"}, "values": {"sites": {"Sc1": {"Vzz_1e21_V_per_m2": 2.42, "asymmetry": 0.9, "Vzz_axis": "along b", "isotope": "45Sc", "quadrupole_coupling_size_MHz": 12.9, "highest_NQR_line_MHz": 2.51}, "Sc2": {"Vzz_1e21_V_per_m2": 0.93, "asymmetry": 0.64, "Vzz_axis": "towards a neighbouring Sc", "isotope": "45Sc", "quadrupole_coupling_size_MHz": 4.94, "highest_NQR_line_MHz": 1.01}, "Hf": {"Vzz_1e21_V_per_m2": -11.5, "asymmetry": 0.72, "isotope": "177Hf", "quadrupole_coupling_size_MHz": 934, "highest_NQR_line_MHz": 189}}}, "ground_state": {"method": "r²SCAN", "program": "dft", "energy_above_hull_meV_per_atom": 38, "magnetic_order": "ferromagnetic"}, "notes_on_the_results": {"notes": ["At Hf, a coarser mesh of k-points may change the gradient by up to a quarter, or by 0.04 × 10²¹ V/m² where it is small.", "Where the asymmetry is near 1, Vzz's sign and axis say little.", "The remaining notes are on the crystal's structure and ground state.", "DFT often gives a metal weak moments that the real one lacks, so this one's may not be real."]}, "run_times": {"this_property": ["r²SCAN single point with electric field gradients, 2 runs (4 atoms, spin-polarised): 1.8 min (4,096 k-points) and 3.7 min (12,288 k-points) on 16 vCPUs (AMD EPYC)."]}}